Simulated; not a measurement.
{"material": "amorphous Ge₃₁Sb₁₁S₅₈", "nominal_atomic_percent": {"Ge": 31.0, "S": 58.0, "Sb": 11.0}, "how_its_cells_were_made": "A learned potential (a NEP) cooled 6 melts of about 100 atoms (starting temperature 1200 K) at 0.7 K/ps, under 0.3 GPa, and another, PET-MAD, annealed them. VASP, in r²SCAN+rVV10 without spin, then relaxed each glass's atoms and volume at 0 K. The melts were cooled under a load, which was chosen to bring six trial glasses near their measured densities. So fast a quench leaves more disorder than a real glass has, and the composition may really crystallise or unmix.", "cell": "Number 2 of 6. One cell's values scatter about the glass's.", "atoms_in_the_cell": {"Ge": 31, "S": 58, "Sb": 12}, "structure": {"method": "A learned potential's quench, last relaxed in r²SCAN+rVV10 by our DFT code.", "cubic_cell_side_angstrom": 13.881, "positions_angstrom": {"Ge": [[6.39, 0.15, 11.95], [6.48, 2.5, 8.58], [0.74, 7.13, 4.32], [7.68, 5.63, 0.27], [3.99, 10.73, 11.5], [11.63, 8.82, 8.49], [2.91, 4.68, 5.68], [4.25, 11.64, 4.47], [9.51, 13.83, 5.59], [4.38, 8.29, 11.72], [0.49, 1.78, 5.58], [7.76, 4.24, 4.02], [11.95, 11.28, 3.84], [6.03, 9.6, 9.02], [13.51, 5.24, 1.5], [10.56, 3.2, 1.1], [3.89, 1.86, 12.88], [6.16, 13.87, 6.33], [0.66, 7.73, 10.67], [4.54, 6.77, 8.75], [7.15, 13.14, 3.16], [6.88, 3.52, 11.47], [5.25, 5.51, 13.38], [8.47, 7.23, 3.35], [10.88, 10.43, 11.64], [8.48, 8.66, 6.57], [0.21, 6.67, 6.74], [5.42, 6.89, 5.32], [2.27, 4.38, 0.48], [10.9, 12.71, 12.61], [12.12, 5.57, 9.29]], "S": [[4.2, 9.01, 7.98], [9.55, 5.69, 4.51], [2.99, 13.4, 4.06], [1.88, 11.1, 10.85], [10.84, 3.85, 9.81], [4.9, 1.16, 7.75], [1.15, 6.34, 0.27], [2.55, 2.55, 5.23], [0.1, 2.01, 7.79], [5.31, 11.83, 6.41], [12.23, 5.47, 7.06], [10.72, 8.7, 6.44], [7.98, 10.18, 8.12], [8.37, 3.79, 1.56], [10.85, 7.32, 9.92], [7.24, 6.88, 7.06], [13.13, 12.42, 13.38], [2.01, 5.57, 7.54], [13.65, 12.8, 3.16], [4.59, 11.61, 13.45], [6.24, 7.81, 10.44], [6.1, 2.32, 13.28], [4.12, 0.52, 11.16], [8.43, 4.98, 12.07], [8.71, 12.14, 4.43], [8.07, 3.33, 7.24], [5.66, 11.52, 2.74], [6.16, 0.92, 4.3], [13.46, 10.07, 5.2], [0.8, 3.35, 1.81], [12.77, 6.35, 3.25], [3.29, 9.65, 4.74], [7.75, 1.69, 10.37], [11.75, 4.88, 0.16], [11.51, 13.38, 6.43], [12.31, 8.81, 12.47], [12.75, 2.97, 4.55], [4.25, 4.53, 1.37], [0.04, 8.45, 8.18], [2.47, 3.45, 12.31], [4.73, 7.77, 13.81], [5.61, 11.49, 10.15], [11.51, 10.78, 9.44], [5.08, 4.63, 6.01], [8.15, 13.87, 7.36], [3.45, 0.96, 1.0], [3.0, 6.83, 10.74], [11.54, 0.55, 10.0], [5.35, 3.94, 9.92], [0.08, 5.47, 10.45], [2.58, 5.96, 3.89], [9.47, 1.82, 4.36], [12.01, 9.87, 1.85], [10.19, 1.92, 13.13], [7.99, 9.14, 4.44], [8.81, 9.58, 11.61], [6.44, 6.21, 3.24], [8.0, 13.72, 1.21]], "Sb": [[13.71, 10.02, 0.14], [2.57, 12.6, 0.55], [9.5, 7.57, 0.92], [11.52, 1.44, 3.05], [8.02, 9.9, 0.05], [1.24, 13.22, 11.91], [11.55, 1.73, 7.78], [12.04, 2.39, 11.55], [9.87, 11.87, 1.15], [8.7, 5.26, 8.52], [0.87, 13.01, 5.31], [1.19, 9.62, 3.46]]}}, "density": {"method": "The volume that VASP's r²SCAN+rVV10 gave after the learned potential's quench.", "known_error": "It was about 4% under the measured density in 32 chalcogenide glasses and films.", "g_per_cm3": 3.46}, "thermal_conductivity": {"method": "Calculated by the harmonic theory of Allen and Feldman, in r²SCAN+rVV10 without spin, by our plane-wave PAW DFT code. That relaxed the cell's atoms again at its volume, to 0.003 eV/Å, and found its force constants by perturbation theory, at 300 eV and Γ. They were interpolated to 4×4×4 wavevectors, with the long-ranged forces of the Born charges. A mode's diffusivity sums its couplings to the others by the heat flux, and we gave that sum's delta function a Gaussian's standard deviation of 0.54 meV, which is four spacings of the lower half of the modes. The modes have Bose–Einstein statistics, and the structure is frozen at every temperature. Anharmonicity, the long free paths of sound waves, any electrons' heat and a film's interfaces are left out.", "known_error": "It usually reads low, and it failed its check on changes. For about 35 chalcogenide glasses and films at room temperature, it gave a median of about 0.75 of the measured value, and 0.6 to 1.15 for eight in ten. Most bulk selenides read about 0.7, as did Ge₂Sb₂Te₅, the best-measured film, while one laboratory's films and two Te-rich glasses mostly read high. It followed the changes among bulk Ge–Ga–Se glasses, but among like tellurides it did worse than assuming none. Other temperatures are unchecked, and many such glasses soften or crystallise below 600 K.", "at_300_k_w_per_m_k": 0.207, "along_x_y_and_z_at_300_k_w_per_m_k": [0.218, 0.198, 0.204], "by_temperature_w_per_m_k": {"100 K": 0.171, "150 K": 0.189, "200 K": 0.198, "250 K": 0.203, "300 K": 0.207, "400 K": 0.21, "500 K": 0.212, "600 K": 0.213}}, "dielectric_response": {"method": "Perturbation theory in r²SCAN+rVV10 by our DFT code, on one shifted k-point, with the ions' part from the harmonic modes at Γ. One soft mode can dominate that part in a cell.", "known_error": "These weren't checked against measurements, and defect levels in a quenched cell's gap can inflate them. In 99 chalcogenide cells the electronic constant was a median 6% above that of a method in VASP, and the static one 9%.", "electronic_dielectric_constant": 7.07, "static_dielectric_constant": 12.2, "mean_born_charges_e": {"Ge": 2.45, "S": -1.65, "Sb": 1.64}}, "run_times": ["r²SCAN+rVV10 relaxation, perturbation theory with a field and Allen–Feldman sums in our DFT code (101 atoms): 610 s on 16 vCPUs (AMD EPYC)."]}